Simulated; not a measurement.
{"material": "amorphous Si₀.₇Ga₀.₃O₁.₈₅ on SiGe", "family": "amorphous insulators on silicon, germanium and other cubic channels", "design": {"channel": "SiGe", "host": "Si", "guest": "Ga", "share": 0.3, "nitrogen": 0}, "what": "one periodic stack of amorphous Si₀.₇Ga₀.₃O₁.₈₅ and SiGe(001), with two interfaces", "formula": "Ga14Ge44O103Si77", "method": "A stack is periodic, with two abrupt interfaces on SiGe(001), and has no native oxide, interlayer, hydrogen or fixed charge. The insulator has just enough extra anions to take the electrons of the faces' cut bonds. The channel is an unstrained, ordered cell of eight atoms, and not a random alloy. The insulator was melted and quenched between the faces by the learned potential PET-MAD, with every mass set to 25 u, under restraints that keep the channel whole, its back bonds free of anions, the anions apart and the film unpolarised. Then r²SCAN relaxed it for up to about eight steps at one k-point, with the channel's inner planes held, and lined up the two sides by the potentials at their atoms. The insulator's edges are medians over 6 cells of the glass alone, which PET-MAD quenched and r²SCAN relaxed. They are from PBE0 with 1/ε∞ of exact exchange, in one snapshot of PET-MAD's zero-point and 300 K vibrations. The channel's edges are HSE06's at r²SCAN's lattice, with the valence edge raised as spin–orbit coupling raises r²SCAN's. The code is our DFT code, but for the channel's lattice and spin–orbit shift and the glass's ε∞, which are VASP's.", "check_against_measurements": {"summary": "This method failed its check, against internal photoemission from one group on 12 channels and photoemission from seven groups on silicon. Between channels, a change in the insulator's conduction edge over the channel's valence edge was 0.68 eV off (root mean square), where 0.5 was allowed and predicting no change gives 0.70. A change of insulator was 0.69 eV off for electrons, against 0.64, and 0.87 for holes, against 0.92. Without silica, both were about twice as far off as predicting no change. Against internal photoemission, the conduction edges of insulators other than silica lay 0.5 eV too low on silicon, on average, and 0.5 eV too high on germanium. Barriers for holes were 0.7 eV too high on average, and Al₂O₃'s and HfO₂'s on silicon 0.9 to 2.3 eV too high. Nine of the alloy channels weren't compared, SiGe among them. The channel's gap, which the barrier for electrons subtracts, is unchecked, as are the density, the permittivity and the bonds.", "properties": {}}, "caveats": ["The potential feels no long-range field, and it sets where the ions near the interface end up, and so the interface's dipole. Melting eight pairs again in r²SCAN moved their mean barriers by up to 0.7 eV, and the standard errors leave that out.", "A stack has a gap if r²SCAN gives it over 0.3 eV at its one k-point. The others are averaged in, and the mean is unsound if they are the majority.", "By our own rule, a cell is partly crystallised if its cations' strongest Bragg peak is over half a perfect crystal's. Glassy ones have 0.15 to 0.4 of it, and some lie between.", "The hybrid's gaps of these glasses can miss those of real films by about 2 eV either way. Silica's is 9.9 eV against a measured 8.9 (Afanas'ev and Stesmans, 2000)."], "this_stack": {"electron_barrier_ev": 2.861, "hole_barrier_ev": 4.312, "r2scan_gap_at_one_k_point_ev": 0.861}, "mean_of_all_stacks": {"electron_barrier_ev": 2.395, "hole_barrier_ev": 4.782, "percent_with_a_gap": 70.0}, "partly_crystallised": false, "strongest_bragg_peak_of_the_cations": 0.217, "mean_atom_of_the_channel_faces": {"bonds_to_insulator_anions": 2.062, "bonds_to_insulator_cations": 0.062, "bonds_along_the_face": 0.0, "share_with_under_four_bonds": 0.062}, "largest_force_left_ev_angstrom": 0.104, "quench_ps": 13.8, "structure_from_learned_potential": {"lattice_angstrom": [[11.106, 0.0, 0.0], [0.0, 11.106, 0.0], [0.0, 0.0, 33.216]], "sites_fractional": [["Si", 0.9598, 0.004, 0.4502], ["Ge", 0.2754, 0.2662, 0.4031], ["Si", 0.0399, 0.5052, 0.416], ["Ge", 0.2346, 0.7541, 0.4143], ["Si", 0.5328, 0.0034, 0.419], ["Ge", 0.7212, 0.2298, 0.4196], ["Si", 0.4997, 0.5115, 0.4176], ["Ge", 0.7264, 0.7111, 0.4126], ["Si", 0.1217, 0.3724, 0.3689], ["Ge", 0.3906, 0.1038, 0.3745], ["Si", 0.097, 0.8881, 0.3792], ["Ge", 0.3799, 0.633, 0.3749], ["Si", 0.6134, 0.3737, 0.3774], ["Ge", 0.8834, 0.1089, 0.3865], ["Si", 0.6281, 0.8696, 0.3748], ["Ge", 0.8933, 0.6184, 0.3762], ["Si", 0.9945, 0.2383, 0.3361], ["Ge", 0.2412, 0.9913, 0.3355], ["Si", 0.0049, 0.7524, 0.3342], ["Ge", 0.25, 0.5064, 0.3327], ["Si", 0.5021, 0.2465, 0.3341], ["Ge", 0.754, 0.0013, 0.3365], ["Si", 0.5037, 0.7532, 0.3332], ["Ge", 0.749, 0.4956, 0.3362], ["Si", 0.1223, 0.125, 0.2926], ["Ge", 0.3778, 0.375, 0.2926], ["Si", 0.1223, 0.625, 0.2926], ["Ge", 0.3778, 0.875, 0.2926], ["Si", 0.6223, 0.125, 0.2926], ["Ge", 0.8778, 0.375, 0.2926], ["Si", 0.6223, 0.625, 0.2926], ["Ge", 0.8778, 0.875, 0.2926], ["Si", 0.0027, 0.0, 0.2508], ["Ge", 0.2472, 0.25, 0.2508], ["Si", 0.0027, 0.5, 0.2508], ["Ge", 0.2472, 0.75, 0.2508], ["Si", 0.5027, 0.0, 0.2508], ["Ge", 0.7472, 0.25, 0.2508], ["Si", 0.5027, 0.5, 0.2508], ["Ge", 0.7472, 0.75, 0.2508], ["Si", 0.1223, 0.375, 0.209], ["Ge", 0.3778, 0.125, 0.209], ["Si", 0.1223, 0.875, 0.209], ["Ge", 0.3778, 0.625, 0.209], ["Si", 0.6223, 0.375, 0.209], ["Ge", 0.8778, 0.125, 0.209], ["Si", 0.6223, 0.875, 0.209], ["Ge", 0.8778, 0.625, 0.209], ["Si", 0.0027, 0.25, 0.1672], ["Ge", 0.2472, 0.0, 0.1672], ["Si", 0.0027, 0.75, 0.1672], ["Ge", 0.2472, 0.5, 0.1672], ["Si", 0.5027, 0.25, 0.1672], ["Ge", 0.7472, 0.0, 0.1672], ["Si", 0.5027, 0.75, 0.1672], ["Ge", 0.7472, 0.5, 0.1672], ["Si", 0.1223, 0.125, 0.1254], ["Ge", 0.3778, 0.375, 0.1254], ["Si", 0.1223, 0.625, 0.1254], ["Ge", 0.3778, 0.875, 0.1254], ["Si", 0.6223, 0.125, 0.1254], ["Ge", 0.8778, 0.375, 0.1254], ["Si", 0.6223, 0.625, 0.1254], ["Ge", 0.8778, 0.875, 0.1254], ["Si", 0.0026, 0.004, 0.0807], ["Ge", 0.2419, 0.2494, 0.0816], ["Si", 0.0092, 0.4916, 0.0839], ["Ge", 0.2393, 0.7537, 0.0802], ["Si", 0.5058, 0.9947, 0.0858], ["Ge", 0.7536, 0.2513, 0.0842], ["Si", 0.503, 0.5024, 0.0855], ["Ge", 0.7518, 0.7477, 0.0826], ["Si", 0.1191, 0.3711, 0.0358], ["Ge", 0.3782, 0.1164, 0.0463], ["Si", 0.1124, 0.8868, 0.0328], ["Ge", 0.3876, 0.6284, 0.0443], ["Si", 0.6302, 0.3854, 0.046], ["Ge", 0.8889, 0.1397, 0.0389], ["Si", 0.6204, 0.8714, 0.0427], ["Ge", 0.884, 0.6143, 0.0443], ["Si", 0.9702, 0.2832, 0.9879], ["Ge", 0.2817, 0.9799, 0.9981], ["Si", 0.013, 0.6814, 0.9919], ["Ge", 0.2487, 0.5189, 0.0027], ["Si", 0.5179, 0.2397, 0.0144], ["Ge", 0.7211, 0.0347, 0.0091], ["Si", 0.4874, 0.7629, 0.0002], ["Ge", 0.7567, 0.497, 0.9992], ["O", 0.6683, 0.5141, 0.5927], ["O", 0.3664, 0.7228, 0.8222], ["O", 0.7709, 0.9343, 0.7466], ["O", 0.6198, 0.5974, 0.4236], ["Ga", 0.274, 0.459, 0.4608], ["Ga", 0.8841, 0.8846, 0.9443], ["Ga", 0.1819, 0.3649, 0.5457], ["O", 0.0143, 0.9455, 0.7589], ["O", 0.5911, 0.7414, 0.5817], ["O", 0.9974, 0.2443, 0.9413], ["O", 0.4785, 0.548, 0.8472], ["Si", 0.3554, 0.8296, 0.7095], ["O", 0.2796, 0.4894, 0.7378], ["Si", 0.1518, 0.1887, 0.8405], ["O", 0.6055, 0.1248, 0.7399], ["O", 0.4806, 0.9248, 0.4559], ["O", 0.2554, 0.0191, 0.9474], ["O", 0.8703, 0.3773, 0.8891], ["O", 0.9708, 0.857, 0.4566], ["O", 0.416, 0.1253, 0.8937], ["O", 0.8963, 0.1414, 0.877], ["O", 0.1519, 0.6454, 0.9933], ["Si", 0.1413, 0.4405, 0.7457], ["O", 0.1762, 0.196, 0.5273], ["O", 0.7534, 0.2904, 0.4673], ["O", 0.9761, 0.0107, 0.5573], ["O", 0.7686, 0.0102, 0.9562], ["Si", 0.2111, 0.7568, 0.6359], ["O", 0.5718, 0.7628, 0.8626], ["O", 0.2001, 0.0005, 0.5948], ["O", 0.0653, 0.4551, 0.525], ["O", 0.0816, 0.0779, 0.4601], ["O", 0.9128, 0.626, 0.6082], ["O", 0.7771, 0.7681, 0.9545], ["O", 0.1962, 0.102, 0.8766], ["Ga", 0.3585, 0.9156, 0.5818], ["O", 0.45, 0.1477, 0.6606], ["O", 0.4413, 0.5393, 0.4668], ["O", 0.211, 0.9022, 0.8046], ["Si", 0.3635, 0.3539, 0.9446], ["O", 0.0718, 0.2897, 0.8633], ["Si", 0.5318, 0.6326, 0.6721], ["Si", 0.8386, 0.4993, 0.8634], ["Si", 0.7379, 0.0762, 0.7323], ["O", 0.3531, 0.7242, 0.909], ["O", 0.1654, 0.5698, 0.4372], ["Si", 0.1923, 0.1444, 0.482], ["O", 0.5567, 0.4273, 0.7737], ["Si", 0.0986, 0.5554, 0.8276], ["Si", 0.1307, 0.0007, 0.7811], ["O", 0.8295, 0.157, 0.6119], ["Si", 0.2518, 0.7661, 0.794], ["O", 0.295, 0.762, 0.7481], ["O", 0.148, 0.6247, 0.6438], ["O", 0.068, 0.8066, 0.6234], ["Si", 0.9002, 0.5505, 0.7069], ["Si", 0.4927, 0.094, 0.6186], ["Ga", 0.7763, 0.5597, 0.63], ["O", 0.9783, 0.0242, 0.6506], ["Si", 0.8369, 0.0498, 0.6459], ["Si", 0.52, 0.2268, 0.8892], ["O", 0.6323, 0.1643, 0.9128], ["O", 0.9613, 0.557, 0.8449], ["O", 0.3941, 0.0979, 0.5816], ["O", 0.5461, 0.7024, 0.9615], ["O", 0.8786, 0.956, 0.8222], ["Si", 0.9581, 0.2631, 0.8933], ["O", 0.5552, 0.2672, 0.8449], ["O", 0.3692, 0.3939, 0.4198], ["Si", 0.6582, 0.0216, 0.9191], ["Ga", 0.3281, 0.6119, 0.8732], ["O", 0.584, 0.6761, 0.7856], ["O", 0.7709, 0.0985, 0.6857], ["O", 0.7462, 0.2734, 0.5478], ["O", 0.8665, 0.0414, 0.4858], ["O", 0.0298, 0.4914, 0.7198], ["Si", 0.872, 0.9998, 0.868], ["O", 0.3843, 0.885, 0.529], ["O", 0.734, 0.476, 0.8311], ["O", 0.4699, 0.5645, 0.5503], ["O", 0.829, 0.4741, 0.6728], ["O", 0.217, 0.2684, 0.4556], ["O", 0.297, 0.4804, 0.9523], ["O", 0.6158, 0.1131, 0.4343], ["O", 0.2637, 0.2514, 0.9356], ["Si", 0.7235, 0.3562, 0.5092], ["Si", 0.7289, 0.1608, 0.5774], ["O", 0.9564, 0.631, 0.9501], ["Si", 0.8855, 0.7697, 0.4858], ["O", 0.0742, 0.0986, 0.8125], ["O", 0.3025, 0.0517, 0.4791], ["Si", 0.8811, 0.9867, 0.7746], ["O", 0.3839, 0.2482, 0.7394], ["O", 0.7606, 0.7477, 0.4627], ["O", 0.2497, 0.8316, 0.6754], ["Si", 0.9524, 0.5025, 0.4992], ["O", 0.9582, 0.9224, 0.8988], ["O", 0.7702, 0.9276, 0.6299], ["O", 0.2146, 0.3102, 0.5946], ["O", 0.4338, 0.3214, 0.9857], ["O", 0.7349, 0.0384, 0.5503], ["Ga", 0.0414, 0.9656, 0.605], ["O", 0.1959, 0.529, 0.8629], ["O", 0.9446, 0.6773, 0.6847], ["O", 0.8606, 0.3757, 0.9868], ["O", 0.5805, 0.3955, 0.5083], ["O", 0.1498, 0.2958, 0.739], ["Si", 0.8078, 0.6299, 0.9431], ["O", 0.8095, 0.5724, 0.7444], ["Si", 0.0069, 0.6751, 0.6405], ["O", 0.2553, 0.2403, 0.8097], ["O", 0.1063, 0.4556, 0.7927], ["O", 0.4669, 0.3509, 0.9103], ["Ga", 0.6522, 0.5584, 0.7546], ["O", 0.3786, 0.8558, 0.9909], ["Si", 0.8575, 0.9837, 0.5316], ["O", 0.7343, 0.9717, 0.8815], ["O", 0.7833, 0.5913, 0.8976], ["O", 0.9693, 0.4452, 0.4536], ["Ga", 0.5797, 0.4188, 0.8291], ["O", 0.2208, 0.0766, 0.752], ["O", 0.4727, 0.584, 0.6305], ["Ga", 0.6413, 0.8358, 0.6225], ["O", 0.3045, 0.7709, 0.6004], ["O", 0.322, 0.4195, 0.5136], ["Si", 0.3592, 0.9156, 0.4837], ["O", 0.6112, 0.1443, 0.9942], ["O", 0.6647, 0.688, 0.6582], ["Ga", 0.4281, 0.4217, 0.7382], ["O", 0.9602, 0.648, 0.4948], ["O", 0.0127, 0.8353, 0.9934], ["O", 0.5421, 0.5271, 0.7071], ["Ga", 0.2378, 0.155, 0.5823], ["O", 0.2754, 0.8123, 0.462], ["O", 0.5481, 0.9373, 0.9298], ["Si", 0.5147, 0.6844, 0.8273], ["Si", 0.5531, 0.6029, 0.5888], ["Ga", 0.505, 0.7842, 0.913], ["O", 0.5056, 0.944, 0.6188], ["O", 0.85, 0.8379, 0.5268], ["Si", 0.252, 0.2163, 0.7604], ["O", 0.8437, 0.1274, 0.7635], ["O", 0.6035, 0.1685, 0.6009], ["O", 0.4597, 0.7428, 0.6913], ["O", 0.4111, 0.9564, 0.7203], ["Si", 0.4635, 0.4792, 0.5123], ["Si", 0.284, 0.1203, 0.9142], ["O", 0.8181, 0.4674, 0.5137], ["O", 0.1383, 0.682, 0.8058], ["Ga", 0.4662, 0.1074, 0.7133]]}, "structure_after_r2scan": {"lattice_angstrom": [[11.106, 0.0, 0.0], [0.0, 11.106, 0.0], [0.0, 0.0, 33.216]], "sites_fractional": [["Si", 0.9461, 0.024, 0.4519], ["Ge", 0.273, 0.2733, 0.4026], ["Si", 0.0332, 0.5065, 0.4164], ["Ge", 0.2309, 0.7803, 0.4105], ["Si", 0.5297, 0.0099, 0.4189], ["Ge", 0.7139, 0.2421, 0.4195], ["Si", 0.4952, 0.5196, 0.4178], ["Ge", 0.721, 0.7163, 0.4129], ["Si", 0.117, 0.3745, 0.3689], ["Ge", 0.3864, 0.1092, 0.3754], ["Si", 0.0862, 0.9008, 0.3755], ["Ge", 0.3725, 0.6412, 0.3762], ["Si", 0.6079, 0.3808, 0.3767], ["Ge", 0.8755, 0.119, 0.3882], ["Si", 0.6224, 0.8715, 0.375], ["Ge", 0.8911, 0.6254, 0.3773], ["Si", 0.9928, 0.2379, 0.336], ["Ge", 0.2433, 0.9926, 0.3348], ["Si", 0.0046, 0.7524, 0.3332], ["Ge", 0.2494, 0.5075, 0.3331], ["Si", 0.5015, 0.248, 0.3338], ["Ge", 0.7531, 0.0019, 0.3372], ["Si", 0.5013, 0.7532, 0.3327], ["Ge", 0.7498, 0.4981, 0.3362], ["Si", 0.1223, 0.125, 0.2926], ["Ge", 0.3778, 0.375, 0.2926], ["Si", 0.1223, 0.625, 0.2926], ["Ge", 0.3778, 0.875, 0.2926], ["Si", 0.6223, 0.125, 0.2926], ["Ge", 0.8778, 0.375, 0.2926], ["Si", 0.6223, 0.625, 0.2926], ["Ge", 0.8778, 0.875, 0.2926], ["Si", 0.0027, 0.0, 0.2508], ["Ge", 0.2472, 0.25, 0.2508], ["Si", 0.0027, 0.5, 0.2508], ["Ge", 0.2472, 0.75, 0.2508], ["Si", 0.5027, 0.0, 0.2508], ["Ge", 0.7472, 0.25, 0.2508], ["Si", 0.5027, 0.5, 0.2508], ["Ge", 0.7472, 0.75, 0.2508], ["Si", 0.1223, 0.375, 0.209], ["Ge", 0.3778, 0.125, 0.209], ["Si", 0.1223, 0.875, 0.209], ["Ge", 0.3778, 0.625, 0.209], ["Si", 0.6223, 0.375, 0.209], ["Ge", 0.8778, 0.125, 0.209], ["Si", 0.6223, 0.875, 0.209], ["Ge", 0.8778, 0.625, 0.209], ["Si", 0.0027, 0.25, 0.1672], ["Ge", 0.2472, 0.0, 0.1672], ["Si", 0.0027, 0.75, 0.1672], ["Ge", 0.2472, 0.5, 0.1672], ["Si", 0.5027, 0.25, 0.1672], ["Ge", 0.7472, 0.0, 0.1672], ["Si", 0.5027, 0.75, 0.1672], ["Ge", 0.7472, 0.5, 0.1672], ["Si", 0.1223, 0.125, 0.1254], ["Ge", 0.3778, 0.375, 0.1254], ["Si", 0.1223, 0.625, 0.1254], ["Ge", 0.3778, 0.875, 0.1254], ["Si", 0.6223, 0.125, 0.1254], ["Ge", 0.8778, 0.375, 0.1254], ["Si", 0.6223, 0.625, 0.1254], ["Ge", 0.8778, 0.875, 0.1254], ["Si", 0.9999, 0.0059, 0.0808], ["Ge", 0.2402, 0.2508, 0.0818], ["Si", 0.0073, 0.4935, 0.0839], ["Ge", 0.2382, 0.7546, 0.0801], ["Si", 0.5032, 0.9961, 0.0856], ["Ge", 0.7513, 0.2538, 0.0842], ["Si", 0.5007, 0.5042, 0.0857], ["Ge", 0.7495, 0.7513, 0.0832], ["Si", 0.1176, 0.3728, 0.0352], ["Ge", 0.3761, 0.119, 0.0461], ["Si", 0.1114, 0.8911, 0.0327], ["Ge", 0.3864, 0.6303, 0.0433], ["Si", 0.6272, 0.3875, 0.0462], ["Ge", 0.886, 0.1413, 0.0384], ["Si", 0.6187, 0.8733, 0.042], ["Ge", 0.8831, 0.6201, 0.0455], ["Si", 0.9651, 0.2883, 0.9893], ["Ge", 0.2798, 0.9826, 0.9975], ["Si", 0.0103, 0.6847, 0.9926], ["Ge", 0.245, 0.5224, 0.0024], ["Si", 0.5151, 0.243, 0.0142], ["Ge", 0.7167, 0.0386, 0.0095], ["Si", 0.4853, 0.7673, 0.9995], ["Ge", 0.7548, 0.5011, 0.001], ["O", 0.6519, 0.5292, 0.5933], ["O", 0.3509, 0.7355, 0.8227], ["O", 0.7567, 0.9439, 0.7492], ["O", 0.6205, 0.597, 0.4252], ["Ga", 0.2681, 0.4624, 0.4599], ["Ga", 0.8813, 0.8902, 0.9465], ["Ga", 0.1681, 0.3834, 0.5454], ["O", 0.0002, 0.9617, 0.7587], ["O", 0.5761, 0.7571, 0.5825], ["O", 0.9913, 0.2499, 0.9424], ["O", 0.4636, 0.5584, 0.8466], ["Si", 0.3373, 0.8424, 0.7098], ["O", 0.2636, 0.5026, 0.739], ["Si", 0.1431, 0.1995, 0.8413], ["O", 0.5861, 0.13, 0.7434], ["O", 0.4768, 0.9405, 0.4579], ["O", 0.2551, 0.0248, 0.9468], ["O", 0.8611, 0.3833, 0.8899], ["O", 0.9582, 0.8766, 0.4567], ["O", 0.4117, 0.1323, 0.8926], ["O", 0.8905, 0.1471, 0.8784], ["O", 0.1493, 0.6492, 0.9924], ["Si", 0.1249, 0.4546, 0.7468], ["O", 0.1652, 0.2131, 0.5273], ["O", 0.7368, 0.3014, 0.4682], ["O", 0.9603, 0.0283, 0.5602], ["O", 0.7638, 0.0157, 0.9564], ["Si", 0.1922, 0.7731, 0.636], ["O", 0.5585, 0.7729, 0.862], ["O", 0.1826, 0.021, 0.5971], ["O", 0.0511, 0.4731, 0.5249], ["O", 0.0727, 0.0911, 0.4611], ["O", 0.8914, 0.6497, 0.6089], ["O", 0.7749, 0.7733, 0.9573], ["O", 0.1912, 0.1102, 0.8761], ["Ga", 0.3393, 0.9343, 0.5818], ["O", 0.4393, 0.1626, 0.6616], ["O", 0.4359, 0.547, 0.4666], ["O", 0.1965, 0.9159, 0.8047], ["Si", 0.361, 0.359, 0.9445], ["O", 0.0645, 0.2989, 0.8652], ["Si", 0.5138, 0.6466, 0.6721], ["Si", 0.8269, 0.5068, 0.8653], ["Si", 0.7202, 0.0856, 0.736], ["O", 0.3439, 0.7348, 0.9097], ["O", 0.1575, 0.5666, 0.4376], ["Si", 0.183, 0.1602, 0.4821], ["O", 0.5417, 0.4403, 0.7739], ["Si", 0.0842, 0.5689, 0.8289], ["Si", 0.1169, 0.015, 0.7813], ["O", 0.8086, 0.1715, 0.6152], ["Si", 0.2365, 0.7792, 0.7948], ["O", 0.2793, 0.7748, 0.7487], ["O", 0.1285, 0.6409, 0.6427], ["O", 0.0496, 0.8259, 0.625], ["Si", 0.8854, 0.5656, 0.7073], ["Si", 0.4768, 0.11, 0.6188], ["Ga", 0.7588, 0.5767, 0.6307], ["O", 0.9594, 0.0408, 0.6538], ["Si", 0.8177, 0.0649, 0.6493], ["Si", 0.5161, 0.2335, 0.8885], ["O", 0.6284, 0.1704, 0.9119], ["O", 0.9478, 0.5683, 0.8468], ["O", 0.3765, 0.115, 0.5823], ["O", 0.5415, 0.7073, 0.9601], ["O", 0.8742, 0.9616, 0.8238], ["Si", 0.9504, 0.2702, 0.8947], ["O", 0.5485, 0.2763, 0.8441], ["O", 0.3685, 0.399, 0.4199], ["Si", 0.6538, 0.0279, 0.9194], ["Ga", 0.316, 0.6215, 0.8747], ["O", 0.5658, 0.6883, 0.7849], ["O", 0.7536, 0.1124, 0.6896], ["O", 0.7396, 0.2844, 0.5486], ["O", 0.8558, 0.0613, 0.4884], ["O", 0.0143, 0.5071, 0.721], ["Si", 0.8672, 0.0051, 0.8697], ["O", 0.3638, 0.9022, 0.5291], ["O", 0.7214, 0.4865, 0.833], ["O", 0.4563, 0.5815, 0.5497], ["O", 0.8167, 0.4899, 0.6724], ["O", 0.2084, 0.2822, 0.455], ["O", 0.2958, 0.4866, 0.952], ["O", 0.6165, 0.1178, 0.4328], ["O", 0.2604, 0.2579, 0.935], ["Si", 0.7116, 0.3677, 0.5102], ["Si", 0.7145, 0.1743, 0.5786], ["O", 0.9507, 0.6324, 0.9514], ["Si", 0.8735, 0.7868, 0.485], ["O", 0.0626, 0.1127, 0.8131], ["O", 0.2966, 0.0719, 0.4788], ["Si", 0.8679, 0.997, 0.7767], ["O", 0.3682, 0.2625, 0.7391], ["O", 0.7476, 0.768, 0.4622], ["O", 0.2304, 0.8439, 0.6763], ["Si", 0.9381, 0.5162, 0.4983], ["O", 0.9528, 0.9277, 0.9005], ["O", 0.7501, 0.9431, 0.6335], ["O", 0.1987, 0.3292, 0.5946], ["O", 0.4296, 0.324, 0.9856], ["O", 0.7216, 0.0498, 0.5526], ["Ga", 0.0246, 0.9863, 0.6081], ["O", 0.1824, 0.5426, 0.8638], ["O", 0.9294, 0.6934, 0.6856], ["O", 0.8561, 0.3811, 0.9868], ["O", 0.5681, 0.4052, 0.5116], ["O", 0.1332, 0.3099, 0.7399], ["Si", 0.8015, 0.6343, 0.9456], ["O", 0.7921, 0.5858, 0.7441], ["Si", 0.9881, 0.6938, 0.641], ["O", 0.2437, 0.2541, 0.8099], ["O", 0.0906, 0.4692, 0.7939], ["O", 0.4648, 0.3571, 0.9104], ["Ga", 0.6352, 0.5718, 0.7541], ["O", 0.3757, 0.8584, 0.9897], ["Si", 0.8451, 0.9986, 0.5332], ["O", 0.729, 0.9761, 0.882], ["O", 0.7722, 0.5961, 0.9004], ["O", 0.9544, 0.4529, 0.4536], ["Ga", 0.5676, 0.4299, 0.8294], ["O", 0.2062, 0.0914, 0.7521], ["O", 0.4554, 0.5993, 0.6302], ["Ga", 0.6227, 0.8516, 0.6234], ["O", 0.2853, 0.7899, 0.6006], ["O", 0.3112, 0.4326, 0.5138], ["Si", 0.3508, 0.9351, 0.4832], ["O", 0.6081, 0.1481, 0.9935], ["O", 0.6472, 0.7018, 0.6591], ["Ga", 0.4123, 0.4357, 0.7387], ["O", 0.9448, 0.6617, 0.4922], ["O", 0.0108, 0.8392, 0.9934], ["O", 0.5238, 0.5407, 0.7071], ["Ga", 0.2213, 0.174, 0.5828], ["O", 0.2684, 0.8373, 0.4584], ["O", 0.5427, 0.9451, 0.9303], ["Si", 0.4983, 0.6958, 0.827], ["Si", 0.5373, 0.6183, 0.5887], ["Ga", 0.4969, 0.7932, 0.9131], ["O", 0.4882, 0.9601, 0.6187], ["O", 0.8416, 0.8534, 0.5268], ["Si", 0.2369, 0.231, 0.7607], ["O", 0.8246, 0.1372, 0.7675], ["O", 0.5853, 0.185, 0.5996], ["O", 0.4414, 0.7566, 0.6911], ["O", 0.3929, 0.9697, 0.7199], ["Si", 0.4527, 0.4914, 0.5128], ["Si", 0.2805, 0.1268, 0.9136], ["O", 0.8046, 0.4807, 0.5137], ["O", 0.1228, 0.6956, 0.8068], ["Ga", 0.4504, 0.1203, 0.7142]]}, "definitions": "The barrier for holes is the channel's valence edge less the insulator's, and that for electrons is the insulator's conduction edge less the channel's. By our own rule, the glass's valence edge passes over one filled level for every 20 anions, which in oxides usually puts it 0.2 to 0.7 eV under the highest, and with nitrogen can put it further. Its conduction edge passes over up to as many empty levels that are spread over fewer than ten atoms.", "run_times": ["r²SCAN and HSE06 on the channel's crystal in our DFT code (8 atoms): 40 s on 16 vCPUs (AMD EPYC).", "melt, quench and vibrations of the glass with PET-MAD, 6 runs (114 atoms): 1,283 to 2,801 s each on 4 vCPUs (AMD EPYC, Intel Xeon).", "r²SCAN relaxation of the glass in our DFT code, 6 runs (114 atoms): 145 to 784 s each on 16 vCPUs (AMD EPYC, Intel Xeon).", "levels of the glass in our DFT code, once with HSE06 and twice with dielectric-dependent PBE0, 6 runs (114 atoms): 273 to 791 s each on 16 vCPUs (AMD EPYC, Intel Xeon).", "melt and quench of the insulator on the channel with PET-MAD, 10 runs (238 atoms): 671 to 2,438 s each on 16 vCPUs (AMD EPYC, Intel Xeon).", "r²SCAN relaxation of the stack in our DFT code, 10 runs (238 atoms): 186 to 750 s each on 16 vCPUs (AMD EPYC, Intel Xeon)."]}